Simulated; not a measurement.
{"formula": "K2Cu3Ge5O14", "space_group": "P-1", "property": "band gap and magnetic moments under pressure", "method": {"name": "r²SCAN, from cells of slightly less and more volume with the shape and atoms relaxed, at 0 K", "program": "dft", "known_error": "In our tests of r²SCAN on nine mostly stiff crystals without moments, the gap's dE/d ln V was on average 1.0 eV from the measured one and its dE/dP 7 meV per GPa, though a soft crystal's error per GPa can be many times that, and those tests say nothing of a magnet's slopes."}, "notes": ["The remaining notes are on the crystal's structure and ground state.", "r²SCAN can choose the wrong magnetic order, or give one to a crystal that really has none."], "caution": "Some of these results are doubtful; see the notes after them.", "values": {"gap_slope_with_pressure_meV_per_GPa": null, "gap_slope_with_log_volume_eV": null, "least_direct_gap_slope_with_log_volume_eV": null, "log_moment_slope_with_log_volume": 0.0, "hydrostatic_bulk_modulus_GPa": 54.3}, "structure": {"cell": {"a": 6.236, "b": 7.182, "c": 7.867, "alpha": 81.12, "beta": 71.03, "gamma": 79.64}, "sites": [["K", "2i", 0.2718, 0.5161, 0.8418], ["Cu", "1a", 0, 0, 0], ["Cu", "2i", 0.3417, 0.0282, 0.6735], ["Ge", "1d", 0.5, 0, 0], ["Ge", "2i", 0.174, 0.7289, 0.3027], ["Ge", "2i", 0.2105, 0.2622, 0.3141], ["O", "2i", 0.055, 0.1855, 0.7819], ["O", "2i", 0.0797, 0.7189, 0.5433], ["O", "2i", 0.2291, 0.1739, 0.1154], ["O", "2i", 0.2698, 0.4972, 0.2338], ["O", "2i", 0.3167, 0.8946, 0.9076], ["O", "2i", 0.3974, 0.1576, 0.4352], ["O", "2i", 0.4282, 0.8272, 0.2182]], "relaxed_in": "r²SCAN", "starting_structure": "a calculated one from the Materials Project"}, "ground_state": {"method": "r²SCAN", "program": "dft", "energy_above_hull_meV_per_atom": 27, "band_gap_eV": 1.63, "magnetic_order": "antiferromagnetic"}, "notes_on_the_results": {"notes": ["With 2% less and more volume (steps of 0.02 in ln V), and the shape and atoms relaxed, in the same magnetic order, the pressure changes by +1.16 and −1.02 GPa, which is a bulk modulus of 54.3 GPa. Each 1% of volume changes a by 0.51%, b by 0.37% and c by 0.41%, and the angles too.", "The r²SCAN gap changes by −5 meV when squeezed and by −11 meV when stretched. Those make no single slope. The squeezed side alone gives a dE/d ln V of 0.23 eV and the stretched side −0.56, and neither counts as a result.", "The least direct gap changes by −10 meV when squeezed and by −5 meV when stretched. Those make no single slope. The squeezed side alone gives a dE/d ln V of 0.52 eV and the stretched side −0.25, and neither counts as a result.", "The integral of the spin density's size, which is 0.13 μB per atom, changes by 0.00% when squeezed and by 0.00% when stretched, so d ln m/d ln V is 0.00.", "The remaining notes are on the crystal's structure and ground state.", "Without a U, the gap in r²SCAN of a compound with moments on an open d shell can be several times too narrow."]}, "run_times": {"this_property": ["r²SCAN relaxation in a fixed cell, 11 runs (48 atoms, 60 k-points, spin-polarised): from 52 s (4 steps) to 2.7 min (6 steps) on 16 vCPUs (AMD EPYC), summing to 20 min.", "r²SCAN single point with band energies, 3 runs (48 atoms, 60 k-points, spin-polarised): from 77 s (bands at 46 k-points) to 84 s (bands at 47 k-points) on 16 vCPUs (AMD EPYC), summing to 4.0 min.", "Together these used 6.4 vCPU-hours."]}}